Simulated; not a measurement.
{"formula": "SrLa5As6", "space_group": "C2/m", "property": "optical response and colour of a metal", "method": {"name": "r²SCAN+rVV10", "program": "dft", "known_error": "In our tests on 21 metals, its reflectance near 633 nm missed the measured one by 4 percentage points in the median, but by 19 to 28 in copper, TiN and AuAl₂, and in an earlier test by 38 in VN."}, "notes": ["The spectrum is that of independent particles, without local fields or spin–orbit coupling. The free electrons' damping isn't calculated, but taken as 0.1 eV. The transitions between bands are smeared by 0.1 eV, and their lifetimes, which would smooth peaks and dips, are left out.", "A reflectance is a flat surface's at normal incidence, and the colour is that of its mirror reflection in daylight. They and ε are means over polarisations. The film is free-standing and has that mean ε, and the sunlight is AM1.5G. The sphere is far smaller than the wavelength, and a value for a range is a mean over photon energy. The dip is the lowest clear local minimum from 390 to 750 nm, and its place is only rough.", "r²SCAN+rVV10 misplaces the f levels of La, so the transitions from or to them are unreliable.", "The lowest plasmon is taken as the first energy at which ε₁ rises through zero with an ε₂ under 2, or under 5 if that zero is sharp. The strongest peak of energy loss can lie far higher. Over 8 eV ε₁ often grazes zero, so the plasmon can be many eV wide, and another zero could have counted. Its energy hasn't been tested against measurement."], "structure": {"cell": {"a": 7.587, "b": 13.152, "c": 7.581, "beta": 109.5}, "sites": [["Sr", "2a", 0, 0, 0], ["La", "2d", 0, 0.5, 0.5], ["La", "4g", 0, 0.333, 0], ["La", "4h", 0, 0.1651, 0.5], ["As", "4i", 0.2565, 0, 0.7462], ["As", "8j", 0.2447, 0.3294, 0.7464]], "relaxed_in": "r²SCAN+rVV10", "starting_structure": "a calculated one from the Alexandria database"}, "values": {"unscreened_plasma_energy_of_free_electrons_eV": 2.39, "least_unscreened_plasma_energy_over_polarisations_eV": 2.32, "polarisation_of_plasmon_and_onset": "none, as they are those of the mean ε", "lowest_plasmon_eV": 10.44, "interband_onset_eV": null, "reflectance_percent": {"450 nm": 27, "550 nm": 28, "633 nm": 29, "650 nm": 29}, "permittivity_at_633_nm": {"ε1": 5.7, "ε2": 6.6}, "dip_in_reflectance": {"wavelength_nm": 420, "reflectance_percent": 27}, "interband_ε2": {"0.5 eV": 9.8, "0.75 eV": 6.4, "1 eV": 7.6, "1.25 eV": 7.8, "1.5 eV": 7.4, "2 eV": 6.4, "3 eV": 5.5, "5 eV": 7.9}, "colour_CIELAB": {"L*": 60, "a*": 0, "b*": 1, "C*": 1}, "sunlight_absorbed_by_an_opaque_piece_percent": 68, "daylight_through_a_10_nm_film_percent": 53, "width_of_hyperbolic_range_eV": 0.0, "absorption_of_a_small_sphere_in_water_um2_per_um3": {"400 to 700 nm": 12, "700 to 1350 nm": 8.0}, "mean_interband_ε2_from_800_to_2500_nm": 7.5}, "ground_state": {"method": "r²SCAN+rVV10", "program": "dft", "energy_above_hull_meV_per_atom": 46, "magnetic_order": "none"}, "notes_on_the_results": {"notes": ["The free electrons' plasma energy is 2.39 eV (2.5 at 16° from c, 2.3 at 36° from a and 2.3 along b). The mean ε₁ first rises through zero at 0.75 eV, but with an ε₂ of 7.7 that is too damped to count as a plasmon. The lowest zero that is sharp, or has little loss, is the plasmon at 10.44 eV.", "Up to 8 eV, the mean ε₂ of the transitions between bands has a local peak of 9.3 at 4.2 eV. It is already over 1 at 0.3 eV, the lowest energy that is looked at, so no onset is given. A clear window, in which it stays under 1 just above the plasmon, is looked for only where the plasmon lies under 5 eV.", "Between 0.5 and 5 eV, a small sphere of it in water absorbs with its most prominent peak at 0.71 eV, where its cross-section for each volume is 9.1 μm² per μm³ and ε is −2.4 + 8.0i for the polarisation that absorbs most. By 5 eV that cross-section has risen further, to 40. The sphere's plasmon needs ε₁ near −3.5 and a small ε₂.", "From 6.08 eV to 6.21 eV, ε₁ is negative for one polarisation and positive for another. But to count as hyperbolic it has to be larger in size than ε₂ in both, and no such range is 0.05 eV wide. Within that stretch it comes nearest at 6.12 eV, where ε is −0.24 + 8.3i along b and 0.23 + 7.5i at 23° from c."]}, "run_times": {"this_property": ["r²SCAN+rVV10 single point with independent-particle optics (12 atoms, 192 k-points, 48-point k-mesh for the optics, 240 bands, k·p interpolation between the k-points): 73 s on 16 vCPUs (AMD EPYC)."]}}